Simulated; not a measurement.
{"formula": "C24H24N2O8", "space_group": "P-1", "property": "refractive index and optical absorption", "method": {"name": "r²SCAN+rVV10 by independent particles, moved to HSE06's gap, without excitons, local fields, phonons or spin–orbit coupling", "program": "dft", "known_error": "In our tests on three crystals of molecules or rare-gas atoms the refractive index was 6 to 9% too high, partly because their relaxed cells are denser than the measured ones."}, "notes": ["Local fields, which are strong in a molecule or a molecular ion, would lower the index most along its bonds, and can halve the birefringence, though they hardly changed a carbonate's.", "The onsets rest on HSE06's gap, which is too narrow in such crystals, and leave out excitons, which lower a real edge and so take back much of that error, or reverse it. In our two tests, that gap lay 0.3 and 0.4 eV above the measured edge of absorption.", "Coordinates of k are in the reciprocal axes of the conventional cell.", "The remaining notes are on the crystal's structure and ground state.", "In a crystal of molecules, the gap in r²SCAN+rVV10 was typically 35 to 45% narrower than by G₀W₀ in our tests."], "caution": "The crystal's structure or ground state is in some doubt; see the notes after the results.", "structure": {"cell": {"a": 6.838, "b": 7.301, "c": 11.604, "alpha": 92.21, "beta": 83.98, "gamma": 64.09}, "sites": [["C", "2i", 0.0077, 0.1276, 0.2461], ["C", "2i", 0.0558, 0.2233, 0.436], ["C", "2i", 0.0998, 0.6439, 0.3293], ["C", "2i", 0.125, 0.309, 0.6261], ["C", "2i", 0.1386, 0.1625, 0.3192], ["C", "2i", 0.1564, 0.7456, 0.52], ["C", "2i", 0.1907, 0.567, 0.2036], ["C", "2i", 0.202, 0.8478, 0.7117], ["C", "2i", 0.2317, 0.6724, 0.4006], ["C", "2i", 0.2844, 0.7836, 0.5958], ["C", "2i", 0.4039, 0.1011, 0.9921], ["C", "2i", 0.4807, 0.2334, 0.9218], ["H", "2i", 0.07, 0.0777, 0.1549], ["H", "2i", 0.1831, 0.4155, 0.8672], ["H", "2i", 0.2173, 0.5104, 0.9943], ["H", "2i", 0.3011, 0.8766, 0.77], ["H", "2i", 0.3018, 0.1445, 0.2882], ["H", "2i", 0.2824, 0.0744, 0.9489], ["H", "2i", 0.3224, 0.1852, 0.077], ["H", "2i", 0.3627, 0.5187, 0.8668], ["H", "2i", 0.3989, 0.6387, 0.3659], ["H", "2i", 0.3968, 0.7396, 0.0371], ["H", "2i", 0.4476, 0.7618, 0.5613], ["H", "2i", 0.4483, 0.8365, 0.1667], ["O", "2i", 0.0614, 0.6263, 0.1278], ["O", "2i", 0.1871, 0.2535, 0.5071], ["O", "2i", 0.2645, 0.3184, 0.6791], ["O", "2i", 0.392, 0.4507, 0.1823], ["N", "2i", 0.2969, 0.4354, 0.9118]], "relaxed_in": "r²SCAN+rVV10", "starting_structure": "a measured one from the Crystallography Open Database"}, "values": {"refractive_index_at_long_wavelengths": 1.8, "electronic_permittivity": 3.25, "refractive_index_at_589_nm": 1.88, "refractive_index_at_589_nm_by_polarisation": {"at 23° from b": 1.55, "at 30° from a": 1.86, "at 27° from c": 2.17}, "birefringence_at_long_wavelengths": 0.502, "birefringence_at_589_nm": 0.624, "abbe_number": 12, "onset_of_direct_absorption_at_1_per_μm_eV": 3.32, "onset_above_band_gap_eV": 0.07, "onset_of_direct_absorption_at_10_per_μm_eV": 3.52, "direct_absorption_at_589_nm_per_μm": 0, "efficiency_of_an_ideal_solar_cell_0.5_μm_thick_by_direct_absorption_percent": 2.0}, "ground_state": {"method": "r²SCAN+rVV10", "program": "dft", "energy_above_hull_meV_per_atom": 171, "magnetic_order": "none"}, "notes_on_the_results": {"notes": ["Every transition is moved up by 0.69 eV, which makes the least direct gap 3.32 eV, as in HSE06. The band gap in HSE06 is 3.26 eV, and without phonons nothing is absorbed between the two.", "The transition across r²SCAN+rVV10's least direct gap, at a point near k = (0.39, 0.5, 0.17), is weak: its Kane energy 2|p|²/m is 0.05 eV, as a mean over polarisations. The first transition at that point whose mean Kane energy is 1 eV or more lies 0.69 eV higher.", "Some polarisation reaches 1 per μm at 3.32 eV, and at 3.94 eV all of them do, a spread of 0.63 eV. The first polarisation lies at 17° from c and the last at 27° from b, 86° apart.", "Up to 10 eV, the mean ε₂, smoothed by 0.1 eV, has 5 peaks, of which the lowest in energy and the most prominent are 3.4 at 4.1 eV, 1.4 at 5.0 eV, 3.7 at 5.9 eV and 1.3 at 7.5 eV.", "The remaining notes are on the crystal's structure and ground state.", "The crystal's relaxation moved far from the starting structure.", "Its volume ends 9% smaller than in the measured structure from which it began. The calculation leaves out thermal and zero-point expansion."]}, "run_times": {"this_property": ["HSE06 single point with band energies (58 atoms, 18 k-points, bands at 7 k-points): 25 s on 32 vCPUs (AMD EPYC).", "r²SCAN+rVV10 single point with independent-particle optics (58 atoms, 40 k-points, 221 bands, k·p interpolation between the k-points): 43 s on 16 vCPUs (AMD EPYC).", "r²SCAN+rVV10 single point with independent-particle optics (58 atoms, 40 k-points, 1 k-point for the optics, 79 empty bands): 26 s on 16 vCPUs (AMD EPYC).", "Together these used 32 vCPU-minutes."]}}